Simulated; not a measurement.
{"formula": "La2Zn3InAl4", "space_group": "P-4m2", "property": "optical response and colour of a metal", "method": {"name": "r²SCAN", "program": "dft", "known_error": "In our tests on 21 metals, its reflectance near 633 nm missed the measured one by 4 percentage points in the median, but by 19 to 28 in copper, TiN and AuAl₂, and in an earlier test by 38 in VN."}, "notes": ["The spectrum is that of independent particles, without local fields or spin–orbit coupling. The free electrons' damping isn't calculated, but taken as 0.1 eV. The transitions between bands are smeared by 0.1 eV, and their lifetimes, which would smooth peaks and dips, are left out.", "A reflectance is a flat surface's at normal incidence, and the colour is that of its mirror reflection in daylight. They and ε are means over polarisations. The film is free-standing and has that mean ε, and the sunlight is AM1.5G. The sphere is far smaller than the wavelength, and a value for a range is a mean over photon energy. The dip is the lowest clear local minimum from 390 to 750 nm, and its place is only rough.", "r²SCAN misplaces the f levels of La, so the transitions from or to them are unreliable.", "The lowest plasmon is taken as the first energy at which ε₁ rises through zero with an ε₂ under 2, or under 5 if that zero is sharp. The strongest peak of energy loss can lie far higher. Over 8 eV ε₁ often grazes zero, so the plasmon can be many eV wide, and another zero could have counted. Its energy hasn't been tested against measurement."], "structure": {"cell": {"a": 4.336, "c": 11.038}, "sites": [["La", "2g", 0, 0.5, 0.2551], ["Zn", "1a", 0, 0, 0], ["Zn", "2g", 0, 0.5, 0.6304], ["In", "1b", 0.5, 0.5, 0], ["Al", "1c", 0.5, 0.5, 0.5], ["Al", "1d", 0, 0, 0.5], ["Al", "2g", 0, 0.5, 0.8543]], "relaxed_in": "r²SCAN", "starting_structure": "a calculated one from the Alexandria database"}, "values": {"unscreened_plasma_energy_of_free_electrons_eV": 3.78, "least_unscreened_plasma_energy_over_polarisations_eV": 2.9, "polarisation_of_plasmon_and_onset": "across c", "lowest_plasmon_eV": 13.04, "interband_onset_eV": null, "reflectance_percent": {"450 nm": 60, "550 nm": 58, "633 nm": 58, "650 nm": 58}, "permittivity_at_633_nm": {"ε1": 1.8, "ε2": 29}, "dip_in_reflectance": {"wavelength_nm": 490, "reflectance_percent": 57}, "interband_ε2": {"0.5 eV": 39, "0.75 eV": 40, "1 eV": 36, "1.25 eV": 38, "1.5 eV": 29, "2 eV": 29, "3 eV": 18, "5 eV": 7.7}, "colour_CIELAB": {"L*": 81, "a*": 1, "b*": -1, "C*": 2}, "sunlight_absorbed_by_an_opaque_piece_percent": 40, "daylight_through_a_10_nm_film_percent": 17, "width_of_hyperbolic_range_eV": 0.0, "absorption_of_a_small_sphere_in_water_um2_per_um3": {"400 to 700 nm": 11, "700 to 1350 nm": 4.1}, "mean_interband_ε2_from_800_to_2500_nm": 37}, "ground_state": {"method": "r²SCAN", "program": "dft", "energy_above_hull_meV_per_atom": 24, "magnetic_order": "none"}, "notes_on_the_results": {"notes": ["The free electrons' plasma energy is 3.78 eV (4.1 across c and 2.9 along c). The plasmon is given for light polarised across c, where the crystal conducts best. That polarisation's ε₁ first rises through zero at 0.76 eV, but with an ε₂ of 44 that is too damped to count as a plasmon. The lowest zero that is sharp, or has little loss, is the plasmon at 13.04 eV.", "For light polarised across c, the ε₂ of the transitions between bands is already over 1 at 0.3 eV, the lowest energy that is looked at, so no onset is given. A clear window, in which it stays under 1 just above the plasmon, is looked for only where the plasmon lies under 5 eV.", "At 633 nm, depending on the polarisation, it reflects 60% across c and 56% along c, a contrast of 4 points.", "The absorption of a small sphere of it in water has no strong, clear peak between 0.5 and 5 eV, but rises to 62 μm² per μm³ by 5 eV. The sphere's plasmon needs ε₁ near −3.5 and a small ε₂.", "From 1.31 eV to 1.91 eV, ε₁ is negative for one polarisation and positive for another, and that is the widest of several such stretches. But to count as hyperbolic it has to be larger in size than ε₂ in both, and no such range is 0.05 eV wide. Within that stretch it comes nearest at 1.44 eV, where ε is 3.1 + 30i across c and −1.8 + 33i along c."]}, "run_times": {"this_property": ["r²SCAN single point with independent-particle optics (10 atoms, 294 k-points, 147-point k-mesh for the optics, 126 bands, k·p interpolation between the k-points): 77 s on 4 vCPUs (AMD EPYC)."]}}